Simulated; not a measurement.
{"formula": "Sb5Se8", "space_group": "F-43m", "property": "Bader charges", "method": {"name": "r²SCAN+rVV10, with Bader's analysis of the density", "program": "our DFT code", "known_error": "In our tests on over 100 crystals, our DFT code's and VASP's mean charges of an element differed by 0.01 e in the median, and by about 0.3 e at most, in perchlorates, where our DFT code's match a calculation with all the electrons."}, "notes": ["A Bader charge is not an oxidation state: in a salt it's usually smaller, and in an alloy it also counts how the atoms share the space.", "Our own script averages the atoms' charges, and gives any maximum of the density on a bond between two like atoms of a non-metal or metalloid to those atoms.", "Electrons between the atoms, as in an electride, count as an atom's unless the density has a maximum there.", "The values leave out spin–orbit coupling."], "values": {"mean_charges_e": {"Sb": 1.04, "Se": -0.65}, "mean_basin_volumes_Å3": {"Sb": 23.4, "Se": 35.7}}, "structure": {"cell": {"a": 11.732}, "sites": [["Sb", "4a", 0, 0, 0], ["Sb", "16e", 0.3839, 0.3839, 0.3839], ["Se", "16e", 0.1276, 0.1276, 0.1276], ["Se", "16e", 0.619, 0.619, 0.619]], "relaxed_in": "r²SCAN+rVV10", "starting_structure": "a calculated one from the Alexandria database"}, "ground_state": {"method": "r²SCAN+rVV10", "program": "our DFT code", "energy_above_hull_meV_per_atom": 93, "magnetic_order": "none"}, "run_times": {"this_property": ["Our DFT code, r²SCAN+rVV10 single point with Bader charges (13 atoms, 6×6×6 k-mesh): 47 s on 4 vCPUs (AMD EPYC)."]}}